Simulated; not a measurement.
{"formula": "CuBS2", "space_group": "I-42d", "property": "point defect", "of": {"defect": "Mg on Cu's site"}, "method": {"name": "r²SCAN supercell at one k-point, searched from several starting structures in PBEsol, corrected for its size, and set against HSE06's band edges", "program": "VASP 6.6.1, with our DFT code for the band edges and the permittivity, and pydefect 0.10.1 for the correction", "known_error": "Twenty donors' levels were 0.15 eV from measured ones on average, but the seven deeper than 0.1 eV were 0.4 off and the worst 1.4; formation energies were 0.5 eV off for Schottky and Frenkel pairs, nearly all in halides, and a like calculation of neutral oxygen vacancies was 0.8 eV off."}, "notes": ["Charges from +1 to −1 were calculated, in a supercell of 64 atoms whose images lie 10.0 Å apart. There, at one mean-value k-point, away from Γ, VASP relaxed nine defect structures with PBEsol, and then, with r²SCAN, the best at each charge that the defect held. A relaxation stops, often at its first step in the second functional, once it is predicted to gain under 4 meV more in the first or 8 meV in the second, and that gain is counted. One that runs out of steps may have up to 50 meV left. The size correction (after Kumagai and Oba) uses a static permittivity of 9.0 to 9.2 by axis.", "This Mg has its usual valence at a charge of +1, so at −1 the last electrons may be trapped on the host's atoms beside it, or lie in its own 3s shell. Only the nearest neighbours are listed, so longer bonds may be left out. HSE06 often makes so wide a gap too narrow, by a few tenths of an eV or, in the widest, by over 2 eV, so levels may lie further from one edge or both than is given, and one just inside the true gap may be missed. The edges' error also passes into the formation energies of charged states, and of those with a shallow or localised carrier.", "The remaining notes are on the crystal's structure and ground state.", "r²SCAN puts Cu's and Ag's filled d levels too high, so such a compound's gap is typically 0.6 to 1.1 eV too narrow, and can close."], "values": {"host_band_gap_eV": 2.77, "stable_charges": [1, -1], "transition_levels": [{"charges": "+1/-1", "above_valence_band_eV": 2.55, "below_conduction_band_eV": 0.22}], "formation_energy_with_fermi_level_at_valence_band_top_eV": {"+1": 0.35, "-1": 5.45}, "formation_energy_with_fermi_level_in_mid_gap_eV": 1.74, "growth_for_these_energies": {"favours_the_defect": "most", "chemical_potentials_from_elements_at_0_K_eV": {"Mg": -2.69, "Cu": -0.17}, "in_equilibrium_with": ["solid BS from our own calculations", "solid MgS from the Materials Project"]}}, "structure": {"cell": {"a": 4.988, "c": 9.042}, "sites": [["Cu", "4a", 0, 0, 0], ["B", "4b", 0, 0, 0.5], ["S", "8d", 0.303, 0.25, 0.125]], "relaxed_in": "r²SCAN", "starting_structure": "a calculated one from the Materials Project"}, "ground_state": {"method": "r²SCAN", "program": "our DFT code", "energy_above_hull_meV_per_atom": 0, "magnetic_order": "none"}, "notes_on_the_results": {"notes": ["Aligned by the mean electrostatic potential, HSE06's valence-band top lies 0.72 eV below r²SCAN's, and its conduction-band bottom 0.08 eV above r²SCAN's, whose gap is 1.97 eV with the supercell's settings. Unless it is said below, a deep level stays put while those edges move, so its depth changes by that edge's shift.", "The level (+1/−1) takes more than one electron at once (negative U), and there the charge 0 lies 0.15 eV higher by a hydrogen-like estimate.", "At a charge of +1, it has 4 S at 2.37 Å, where Cu had 4 S at 2.26 Å. At a charge of −1, it has 4 S at 2.34 to 2.45 Å, 1 B at 2.37 Å and 1 Cu at 2.70 Å, where Cu had 4 S at 2.26 Å, and one B atom has moved 1.1 Å towards the defect's site.", "At a charge of −1 each of the search's usual starting structures that settled in PBEsol left the extra electrons in its conduction band, which lies too low, or just below it, in an orbital that reaches far from the defect. In the perfect supercell, the best of nine other k-points puts the lowest empty level 0.48 eV higher than the usual one does. So four distorted starting structures were relaxed again at that k-point, whose total energies can't be set against the usual one's. The lowest structure that kept those electrons localised was relaxed in r²SCAN at the usual k-point, and kept them there too. Their orbital's largest share, 32%, is on one Cu. In that structure one Cu and one B have closed up from 3.52 to 2.10 Å apart, and have 32% and 19% of the orbital.", "Where this defect's charge is −1, an atom has left its site, or a carrier lies some way off, so the defect has no clear centre. The size correction's point charge is then put at whichever of several places, among the defect's parts, makes the correction largest. One point charge describes so extended a defect only roughly, so that energy and its levels are less sure."]}, "run_times": {"this_property": ["Our DFT code, r²SCAN single point (8 atoms, 75 k-points): 4 s on 4 vCPUs (AMD EPYC).", "Our DFT code, HSE06 single point with band energies (8 atoms, 75 k-points, bands at 2 k-points): 20 s on 16 vCPUs (AMD EPYC).", "Our DFT code, r²SCAN single point with band energies (8 atoms, 6×6×6 k-mesh, bands at 4 k-points): 6 s on 4 vCPUs (AMD EPYC).", "Our DFT code, r²SCAN DFPT Γ-point phonons, permittivity and Born charges with their ground state (8 atoms, 128 k-points, 128-point k-mesh for the density and further k-points of its own for the field's response): 12 s on 16 vCPUs (AMD EPYC).", "pydefect, finite-size charge corrections, 9 runs: 2 to 3 s each on 4 vCPUs, summing to 23 s.", "Its runs, timed or not, include those on the perfect crystal, and any on an element, but not those behind its hull of competing phases."]}}